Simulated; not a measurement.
{"formula": "KNO3", "space_group": "Pnma", "property": "relaxed structure and ground state", "method": {"name": "PBEsol", "program": "dft", "in_general": "The crystal is relaxed with density functional theory in a plane-wave PAW code, using PBEsol, a GGA functional, with spin. DFT starts from a learned potential's guess (PET-MAD or PET-OMat) where that lies near the starting structure, and from the starting structure too where the guess goes far. A few collinear magnetic orders are tried wherever a moment survives, and the relaxation keeps the starting symmetry unless such an order lowers it. All this is at 0 K, for perfectly ordered crystals, without zero-point energy, spin–orbit coupling, a Hubbard U or long-range dispersion forces."}, "structure": {"cell": {"a": 6.366, "b": 5.405, "c": 9.156}, "sites": [["K", "4c", 0.2461, 0.25, 0.0833], ["N", "4c", 0.0895, 0.25, 0.7457], ["O", "4c", 0.0932, 0.25, 0.6085], ["O", "8d", 0.0898, 0.0486, 0.8144]], "relaxed_in": "PBEsol", "starting_structure": "a measured one from the Crystallography Open Database", "before_relaxation": {"space_group": "Pnma", "cell": {"a": 6.431, "b": 5.414, "c": 9.166}, "sites": [["K", "4c", 0.2432, 0.25, 0.0834], ["N", "4c", 0.0848, 0.25, 0.7452], ["O", "4c", 0.0893, 0.25, 0.6098], ["O", "8d", 0.0849, 0.0508, 0.8134]]}}, "values": {"volume_Å3_per_atom": 15.75, "density_g_per_cm3": 2.13, "formation_energy_eV_per_atom": -1.108, "band_gap_eV": 2.99, "least_direct_gap_eV": 2.99, "magnetic_order": "none"}, "measured": ["Measured at 298 K: a = 6.431 Å, b = 5.414 Å and c = 9.166 Å (Nimmo and Lucas, Journal of Physics C Solid State Physics, 1973; COD 9012754). The relaxed volume is 1.3% smaller. In the measured cell, the relaxed fractional coordinates put every atom within 0.04 Å of its measured place."], "notes_on_the_results": {"notes": ["Relaxed KNO₃: space group Pnma, 20 atoms in the primitive cell, 15.75 Å³ per atom, 2.13 g/cm³", "Neighbours: K has 9 O at 2.82 to 2.90 Å. N has 3 O at 1.26 Å. O1 has 1 N at 1.26 Å and 3 K (1 at 2.82 and 2 at 2.90 Å). O2 has 1 N at 1.26 Å and 3 K (1 at 2.84, 1 at 2.86 and 1 at 2.87 Å).", "Formation energy: −1.108 eV per atom, from bcc K (space group Im-3m), N₂ molecules and O₂ molecules.", "Magnetism: no moments survive from a start with parallel spins.", "Band gap (PBEsol): 2.99 eV, direct, at Γ. The valence bands are as high at a point near k = (0.27, 0, 0), to within 0.01 eV. Here k is in the reciprocal axes of the conventional cell."]}, "run_times": {"this_calculation": ["PBEsol single point, 2 runs (20 atoms): 7 s (36 k-points, spin-polarised) and 8 s (120 k-points) on 4 vCPUs (AMD EPYC).", "PBEsol relaxation (20 atoms, 36 k-points, 6 steps): 8 s on 4 vCPUs (AMD EPYC).", "PBEsol single point with band energies (20 atoms, 36 k-points, bands at 73 k-points): 10 s on 16 vCPUs (Intel Xeon).", "PBEsol single point with band energies (20 atoms, 36 k-points, bands at 11 k-points): 5 s on 4 vCPUs (AMD EPYC).", "Together these used 4.5 vCPU-minutes."]}}